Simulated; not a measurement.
{"formula": "ErPdSn", "space_group": "Pnma", "property": "Mössbauer parameters", "of": {"nucleus": "119Sn"}, "method": {"name": "r²SCAN", "program": "our DFT code", "known_error": "In our tests its isomer shifts missed 27 measured ones by 0.12 mm/s on average, and its splittings were typically a quarter off, and too large for tin(II)."}, "notes": ["The parameters are for atoms at rest. Velocities are for the γ ray of 23.87 keV. The splitting has the sign of eQVzz, for the excited level's tabulated quadrupole moment Q of −132 mb (Stone, IAEA, INDC(NDS)-0833, 2021).", "The isomer shift is against CaSnO₃ or SnO₂, from the density at the nucleus by a straight line that is fitted to the measured shifts of 27 sites. How well it ranks similar crystals hasn't been tested. Any hyperfine field from the 4f moments of Er is left out.", "Spin–orbit coupling is left out, which can move the gradients at and beside Sn. In our tests it moved some heavy elements' by next to nothing, and Bi's in Bi₂Se₃ by over half.", "The remaining notes are on the crystal's structure and ground state.", "A real form can lie above another if it is made at high pressure or temperature. DFT can also misrank two forms, as r²SCAN puts rutile above anatase, and hcp Co above bcc.", "Er is calculated as trivalent, with its 4f electrons held in the core, so their moment and levels are left out. Its PAW file is pslibrary's, regenerated with an added f projector that was set by agreement with VASP.", "The ground state's values with spin–orbit coupling are our DFT code's without it, plus the changes that VASP finds in r²SCAN, since our DFT code can't add it with our PAW files that hold 4f electrons in the core."], "structure": {"cell": {"a": 7.116, "b": 4.597, "c": 7.888}, "sites": [["Er", "4c", 0.0092, 0.25, 0.2081], ["Pd", "4c", 0.2962, 0.25, 0.9172], ["Sn", "4c", 0.1976, 0.25, 0.5884]], "relaxed_in": "r²SCAN", "starting_structure": "a calculated one from the Materials Project"}, "values": {"sites": {"Sn": {"isomer_shift_mm_per_s": 1.64, "quadrupole_splitting_mm_per_s": -0.99, "Vzz_1e21_V_per_m2": 12.0, "asymmetry": 0.02, "Vzz_axis": "at 84° to its shortest bond (to Pd)"}}}, "ground_state": {"method": "r²SCAN", "program": "our DFT code", "energy_above_hull_meV_per_atom": 14, "magnetic_order_without_4f_moments": "none"}, "notes_on_the_results": {"notes": ["By Löwdin's projections, Sn's valence shell holds 1.32 s and 3.15 p electrons, of which the p orbital along the axis of Vzz holds 0.99 electrons, and the two across it 1.08 each on average. These counts move charge from anions to cations, so they compare only between sites with like neighbours, and to about 0.03 electron. In our tests an imbalance of under 0.2 electron followed the gradient poorly. In a few test crystals an s electron was worth about +3.6 mm/s of shift, and a p electron −0.4.", "The remaining notes are on the crystal's structure and ground state.", "The crystal lies 14 meV per atom above another structure of this formula, one from the Materials Project in space group P-62m."]}, "run_times": {"this_property": ["Our DFT code, r²SCAN single point with electric field gradients, 2 runs (12 atoms): 13 s (360 k-points) and 26 s (672 k-points) on 16 vCPUs (AMD EPYC).", "Our DFT code, r²SCAN single point (12 atoms, 360 k-points): 20 s on 16 vCPUs (AMD EPYC).", "Together these used 16 vCPU-minutes."]}}